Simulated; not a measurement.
{"formula": "V12MnAl3", "space_group": "Pmmm", "property": "Bader charges", "method": {"name": "r²SCAN, with Bader's analysis of the density", "program": "our DFT code", "known_error": "In our tests on over 100 crystals, our DFT code's and VASP's mean charges of an element differed by 0.01 e in the median, and by about 0.3 e at most, in perchlorates, where our DFT code's match a calculation with all the electrons."}, "notes": ["Sites are numbered by element in the order of the structure's list, and are given only where an element's atoms differ by 0.05 e or more.", "A Bader charge is not an oxidation state: in a salt it's usually smaller, and in an alloy it also counts how the atoms share the space.", "Our own script averages the atoms' charges, and gives any maximum of the density on a bond between two like atoms of a non-metal or metalloid to those atoms.", "Electrons between the atoms, as in an electride, count as an atom's unless the density has a maximum there.", "The remaining notes are on the crystal's structure and ground state.", "r²SCAN can give a metal moments that are too large, or that the real one lacks, and can choose the wrong order."], "structure": {"cell": {"a": 4.755, "b": 4.778, "c": 9.505}, "sites": [["V", "2i", 0.2557, 0, 0], ["V", "2j", 0.2526, 0, 0.5], ["V", "2r", 0, 0.5, 0.1204], ["V", "2r", 0, 0.5, 0.3738], ["V", "4v", 0.5, 0.256, 0.2447], ["Mn", "1f", 0.5, 0.5, 0], ["Al", "1h", 0.5, 0.5, 0.5], ["Al", "2q", 0, 0, 0.2502]], "relaxed_in": "r²SCAN", "starting_structure": "a calculated one from the Alexandria database"}, "values": {"mean_charges_e": {"V": 0.2, "Mn": -1.08, "Al": -0.43}, "charges_of_unlike_sites_e": {"V1": 0.24, "V2": 0.14, "V3": 0.25, "V4": 0.13, "V5": 0.21, "Al1": -0.39, "Al2": -0.45}, "mean_basin_volumes_Å3": {"V": 13.0, "Mn": 16.1, "Al": 14.7}}, "ground_state": {"method": "r²SCAN", "program": "our DFT code", "energy_above_hull_meV_per_atom": 77, "magnetic_order": "ferrimagnetic"}, "run_times": {"this_property": ["Our DFT code, r²SCAN single point with Bader charges (16 atoms, 448 k-points, spin-polarised): 97 s on 16 vCPUs (AMD EPYC)."]}}